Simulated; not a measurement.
{"formula": "Zn3Ga2Se6", "space_group": "R3", "property": "Pockels effect", "method": {"name": "r²SCAN perturbation theory for χ⁽²⁾, the Raman tensors, the Born charges and the vibrations at Γ, in a clamped cell at 0 K and at low optical frequency", "program": "The DFT code, with our own scripts for combining those by Veithen, Gonze and Ghosez's formula", "known_error": "In our tests on ten bulk crystals with gaps over 1.5 eV in r²SCAN, a main entry was typically 16% from the measured one and 0.6 to 1.3 times it, but three or four times off against films of AlN and GaN, and other entries were rougher."}, "notes": ["r is in Voigt's notation, with x along a and z along c. Symmetry gives the entries that aren't listed, and all change sign in the inverted crystal.", "Each largest value is over all polarisations of the light and directions of the field. The field's sense, which isn't given, is the one that makes r positive, and its parts' signs follow that.", "A field E changes the refractive index n by −n³rE/2.", "The remaining notes are on the crystal's structure and ground state.", "The gap in r²SCAN is typically 20 to 30% too narrow, by our tests."], "structure": {"cell": {"a": 6.867, "c": 19.353}, "sites": [["Zn", "9b", 0.0062, 0.315, 0], ["Ga", "3a", 0, 0, 0.1646], ["Ga", "3a", 0, 0, 0.5009], ["Se", "3a", 0, 0, 0.2908], ["Se", "3a", 0, 0, 0.6273], ["Se", "3a", 0, 0, 0.9475], ["Se", "9b", 0.0045, 0.3365, 0.4604]], "relaxed_in": "r²SCAN", "starting_structure": "a calculated one, made by putting other elements into a structure from the Materials Project or the Crystallography Open Database and relaxing it with the learned potential PET-OMat"}, "values": {"largest_r_pm_per_V": 3.97, "largest_n3r_pm_per_V": 67.2, "largest_n3r_over_the_permittivity_along_the_field_pm_per_V": 6.54, "of_the_largest_r": {"light_polarised": "along c", "field": "along c", "electrons_part_pm_per_V": 3.6, "ions_part_pm_per_V": 0.36, "clamped_permittivity_along_the_field": 10.3, "vibrations_that_give_most": [{"frequency_cm-1": 126, "part_pm_per_V": 0.56, "kinetic_energy": "80% on Se and 18% on Zn"}, {"frequency_cm-1": 180, "part_pm_per_V": -0.43, "kinetic_energy": "61% on Zn and 34% on Se"}, {"frequency_cm-1": 76, "part_pm_per_V": 0.33, "kinetic_energy": "58% on Se, 22% on Ga and 19% on Zn"}]}, "r_pm_per_V": {"r33": -3.97, "r51": 1.38, "r13": 1.24, "r11": -0.27, "r41": 0.16, "r22": -0.08}, "electrons_parts_pm_per_V": {"r33": -3.6, "r51": 1.06, "r13": 1.1, "r11": -0.5, "r41": 0.0, "r22": -0.01}, "ions_parts_pm_per_V": {"r33": -0.36, "r51": 0.32, "r13": 0.14, "r11": 0.23, "r41": 0.16, "r22": -0.08}, "refractive_indices_for_light_polarised": {"across c": 2.531, "along c": 2.569}}, "ground_state": {"method": "r²SCAN", "program": "dft", "energy_above_hull_meV_per_atom": 23, "magnetic_order": "none"}, "notes_on_the_results": {"notes": ["The electrons' response keeps r²SCAN's own gap, which is about 1.7 eV on its k-mesh, though a mesh can miss the band edges. The cell is clamped, as above its acoustic resonances, so the part that a piezoelectric strain adds is left out.", "The product n³r is largest for about the same light and field as r.", "The ratio of n³r to the clamped permittivity along the field is largest for about the same light and field as r."]}, "run_times": {"this_property": ["r²SCAN DFPT Raman tensors and χ⁽²⁾ with their ground state (11 atoms, 4×4×4 k-mesh, 6×6×6 k-mesh for the density and further k-points of its own for the field's response): 6.1 min on 16 vCPUs (AMD EPYC).", "r²SCAN DFPT Γ-point phonons, permittivity and Born charges with their ground state (11 atoms, 4×4×4 k-mesh, further k-points of its own for the field's response): 82 s on 16 vCPUs (AMD EPYC).", "Together these used 2.0 vCPU-hours."]}}